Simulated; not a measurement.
{"series": "recombinative desorption, as the site changes (reaction: Cl* + H* → HCl(g); crystal: Si; face: (001)-2×1; cover of the other sites: H; a guest atom: with one P atom in the nearest like top site that isn't bonded to the site)", "what_changes": "the site", "about": "These values are gathered from the members' own records, and the series may have further members that aren't given here. A pair of members is compared in the methods that have both. The methods disagree on it if two put it in opposite orders, each by more than any stated margin, and it's otherwise too close to tell if one is within that margin. Signs are counted likewise. A percentage is null where the mean size is within the margin. Agreement between methods doesn't show that they're right.", "quantities": [{"quantity": "the largest rise on the whole way from the reactants to the products, any desorption included, in eV", "methods_and_checks": ["Plane-wave PAW DFT on slabs in the DFT code, with no zero-point terms. A learned potential proposed the structures, r²SCAN+rVV10 converged them, and any other method is a single point on those. This sort of step missed our check against measurements. Against 6 measured barriers to the desorption of H₂ from Si, Ge and diamond, and of HCl and HBr from Ge, with zero-point terms added and the lowest of our mechanisms for each, r²SCAN+rVV10 was off by 0.33 eV on average (15% of their mean size), and too high in 4. On the same structures the error was 0.34 eV (15%) in HSE06-D3(BJ), 0.43 eV (19%) in rev-vdW-DF2, 0.49 eV (21%) in RPBE. Of 8 differences over 0.3 eV between those cases, r²SCAN+rVV10 had the right sign in 8, and was off by 0.63 eV (39%) on average. Most of the references rest on desorption peaks with an assumed prefactor, and are uncertain by about 15%. The largest misses, on diamond, are each for one mechanism. RPBE has no dispersion term, so can put a state that dispersion binds, as it does a large adsorbed molecule, far too high. The methods' agreement is therefore also counted without it."], "members": [{"member": "at neighbouring atoms of two dimers in one row (Si–Cl and Si–H)", "note": "Its own record lists a doubt.", "r²SCAN+rVV10": 3.14, "HSE06-D3(BJ)": 3.13, "rev-vdW-DF2": 3.08, "RPBE": 2.83}, {"member": "at the two atoms of one dimer (Si–Cl and Si–H)", "note": "No saddle was found. Its own record lists a doubt. In one of its states a bare dimer is flat, and the methods disagree on what that costs.", "r²SCAN+rVV10": 3.04, "HSE06-D3(BJ)": 2.99, "rev-vdW-DF2": 2.79, "RPBE": 2.65}], "agreement": {"margin": 0.03, "all methods but RPBE": {"on_each_member's_sign": {"agree": 2, "disagree": 0}, "on_each_pair's_order": {"agree": 1, "disagree": 0}}, "all methods": {"on_each_member's_sign": {"agree": 2, "disagree": 0}, "on_each_pair's_order": {"agree": 1, "disagree": 0}}, "HSE06-D3(BJ) against r²SCAN+rVV10": {"on_each_member's_sign": {"agree": 2, "disagree": 0}, "on_each_pair's_order": {"agree": 1, "disagree": 0}, "mean_difference": -0.03, "mean_absolute_difference_as_percent_of_the_mean_size": 1.0, "mean_absolute_difference_in_changes_between_members_as_percent_of_their_mean_size": 40.0}, "rev-vdW-DF2 against r²SCAN+rVV10": {"on_each_member's_sign": {"agree": 2, "disagree": 0}, "on_each_pair's_order": {"agree": 1, "disagree": 0}, "mean_difference": -0.155, "mean_absolute_difference_as_percent_of_the_mean_size": 5.0, "mean_absolute_difference_in_changes_between_members_as_percent_of_their_mean_size": 190.0}, "RPBE against r²SCAN+rVV10": {"on_each_member's_sign": {"agree": 2, "disagree": 0}, "on_each_pair's_order": {"agree": 1, "disagree": 0}, "mean_difference": -0.35, "mean_absolute_difference_as_percent_of_the_mean_size": 11.3, "mean_absolute_difference_in_changes_between_members_as_percent_of_their_mean_size": 80.0}}}, {"quantity": "the reaction energy, in eV", "methods_and_checks": ["Plane-wave PAW DFT on slabs in the DFT code, with no zero-point terms. A learned potential proposed the structures, r²SCAN+rVV10 converged them, and any other method is a single point on those. This sort of step missed our check against measurements. Against 6 measured barriers to the desorption of H₂ from Si, Ge and diamond, and of HCl and HBr from Ge, with zero-point terms added and the lowest of our mechanisms for each, r²SCAN+rVV10 was off by 0.33 eV on average (15% of their mean size), and too high in 4. On the same structures the error was 0.34 eV (15%) in HSE06-D3(BJ), 0.43 eV (19%) in rev-vdW-DF2, 0.49 eV (21%) in RPBE. Of 8 differences over 0.3 eV between those cases, r²SCAN+rVV10 had the right sign in 8, and was off by 0.63 eV (39%) on average. Most of the references rest on desorption peaks with an assumed prefactor, and are uncertain by about 15%. The largest misses, on diamond, are each for one mechanism. RPBE has no dispersion term, so can put a state that dispersion binds, as it does a large adsorbed molecule, far too high. The methods' agreement is therefore also counted without it."], "members": [{"member": "at neighbouring atoms of two dimers in one row (Si–Cl and Si–H)", "note": "Its own record lists a doubt.", "r²SCAN+rVV10": 3.14, "HSE06-D3(BJ)": 3.13, "rev-vdW-DF2": 3.08, "RPBE": 2.73}, {"member": "at the two atoms of one dimer (Si–Cl and Si–H)", "note": "Its own record lists a doubt. In one of its states a bare dimer is flat, and the methods disagree on what that costs.", "r²SCAN+rVV10": 3.04, "HSE06-D3(BJ)": 2.99, "rev-vdW-DF2": 2.79, "RPBE": 2.49}], "agreement": {"margin": 0.03, "all methods but RPBE": {"on_each_member's_sign": {"agree": 2, "disagree": 0}, "on_each_pair's_order": {"agree": 1, "disagree": 0}}, "all methods": {"on_each_member's_sign": {"agree": 2, "disagree": 0}, "on_each_pair's_order": {"agree": 1, "disagree": 0}}, "HSE06-D3(BJ) against r²SCAN+rVV10": {"on_each_member's_sign": {"agree": 2, "disagree": 0}, "on_each_pair's_order": {"agree": 1, "disagree": 0}, "mean_difference": -0.03, "mean_absolute_difference_as_percent_of_the_mean_size": 1.0, "mean_absolute_difference_in_changes_between_members_as_percent_of_their_mean_size": 40.0}, "rev-vdW-DF2 against r²SCAN+rVV10": {"on_each_member's_sign": {"agree": 2, "disagree": 0}, "on_each_pair's_order": {"agree": 1, "disagree": 0}, "mean_difference": -0.155, "mean_absolute_difference_as_percent_of_the_mean_size": 5.0, "mean_absolute_difference_in_changes_between_members_as_percent_of_their_mean_size": 190.0}, "RPBE against r²SCAN+rVV10": {"on_each_member's_sign": {"agree": 2, "disagree": 0}, "on_each_pair's_order": {"agree": 1, "disagree": 0}, "mean_difference": -0.48, "mean_absolute_difference_as_percent_of_the_mean_size": 15.5, "mean_absolute_difference_in_changes_between_members_as_percent_of_their_mean_size": 140.0}}}]}